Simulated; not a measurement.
{"formula": "C6H22N4OS3Sn", "space_group": "P-1", "property": "Mössbauer parameters", "of": {"nucleus": "119Sn"}, "method": {"name": "r²SCAN+rVV10", "program": "dft", "known_error": "In our tests its isomer shifts missed 27 measured ones by 0.12 mm/s on average, and its splittings were typically a quarter off, and too large for tin(II)."}, "notes": ["The parameters are for atoms at rest. Velocities are for the γ ray of 23.87 keV. The splitting has the sign of eQVzz, for the excited level's tabulated quadrupole moment Q of −132 mb (Stone, IAEA, INDC(NDS)-0833, 2021).", "The isomer shift is against CaSnO₃ or SnO₂, from the density at the nucleus by a straight line that is fitted to the measured shifts of 27 sites. How well it ranks similar crystals hasn't been tested.", "Spin–orbit coupling is left out, which can move the gradients at and beside Sn. In our tests it moved some heavy elements' by next to nothing, and Bi's in Bi₂Se₃ by over half.", "Where the asymmetry is near 1, the signs and Vzz's axis say little.", "The remaining notes are on the crystal's structure and ground state.", "In a crystal of molecules, the gap in r²SCAN+rVV10 was typically 35 to 45% narrower than by G₀W₀ in our tests."], "values": {"sites": {"Sn": {"isomer_shift_mm_per_s": 1.31, "quadrupole_splitting_mm_per_s": 1.28, "Vzz_1e21_V_per_m2": -13.7, "asymmetry": 0.88, "Vzz_axis": "at 27° to its shortest bond (to S)"}}}, "structure": {"cell": {"a": 7.637, "b": 9.603, "c": 10.702, "alpha": 90.39, "beta": 75.17, "gamma": 68.94}, "sites": [["N", "2i", 0.0072, 0.0379, 0.2029], ["N", "2i", 0.1085, 0.4642, 0.1786], ["N", "2i", 0.2031, 0.6416, 0.6902], ["N", "2i", 0.4134, 0.5668, 0.1503], ["H", "2i", 0.0076, 0.1212, 0.1417], ["H", "2i", 0.0011, 0.949, 0.1498], ["H", "2i", 0.0168, 0.5595, 0.1491], ["H", "2i", 0.0388, 0.7862, 0.5826], ["H", "2i", 0.0618, 0.5599, 0.3653], ["H", "2i", 0.1102, 0.3717, 0.1287], ["H", "2i", 0.1377, -0.0009, 0.2291], ["H", "2i", 0.1445, 0.3613, 0.3476], ["H", "2i", 0.1414, 0.9981, 0.6141], ["H", "2i", 0.2155, 0.5056, 0.5276], ["H", "2i", 0.2465, 0.4748, 0.1538], ["H", "2i", 0.253, 0.4135, 0.6639], ["H", "2i", 0.2929, 0.8942, 0.7073], ["H", "2i", 0.2928, 0.7385, 0.5183], ["H", "2i", 0.3424, 0.1065, 0.4325], ["H", "2i", 0.3063, 0.6018, 0.9177], ["H", "2i", 0.3469, 0.6565, 0.2205], ["H", "2i", 0.3083, 0.4375, 0.8424], ["H", "2i", 0.3892, 0.1719, 0.5463], ["H", "2i", 0.4222, 0.6158, 0.0661], ["H", "2i", 0.4512, 0.6744, 0.7155], ["H", "2i", 0.5035, 0.5007, 0.6296], ["Sn", "2i", 0.41, 0.0975, 0.8859], ["C", "2i", 0.0456, 0.4637, 0.3216], ["C", "2i", 0.1609, 0.9091, 0.6782], ["C", "2i", 0.1662, 0.5188, 0.6343], ["C", "2i", 0.1744, 0.7656, 0.6096], ["C", "2i", 0.3974, 0.5839, 0.7112], ["C", "2i", 0.3891, 0.5127, 0.8376], ["O", "2i", 0.3093, 0.2, 0.486], ["S", "2i", 0.0702, 0.2284, 0.9419], ["S", "2i", 0.3906, 0.8898, 0.3169], ["S", "2i", 0.4671, 0.8386, 0.9384]], "relaxed_in": "r²SCAN+rVV10", "starting_structure": "a measured one from the Crystallography Open Database"}, "ground_state": {"method": "r²SCAN+rVV10", "program": "dft", "energy_above_hull_meV_per_atom": 76, "magnetic_order": "none"}, "notes_on_the_results": {"notes": ["By Löwdin's projections, Sn's valence shell holds 1.16 s and 2.01 p electrons, of which the p orbital along the axis of Vzz holds 0.71 electrons, and the two across it 0.65 each on average. These counts move charge from anions to cations, so they compare only between sites with like neighbours, and to about 0.03 electron. In our tests an imbalance of under 0.2 electron followed the gradient poorly. In a few test crystals an s electron was worth about +3.6 mm/s of shift, and a p electron −0.4."]}, "run_times": {"this_property": ["r²SCAN+rVV10 single point with electric field gradients (74 atoms, 60 k-points): 44 s on 16 vCPUs (Intel Xeon).", "r²SCAN+rVV10 single point (74 atoms, 60 k-points): 59 s on 16 vCPUs (Intel Xeon).", "Together these used 27 vCPU-minutes."]}}